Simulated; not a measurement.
{"formula": "V2SiO4", "space_group": "Fd-3m", "property": "surface energy and band edges", "of": {"face": "(1 1 1)", "termination": "half a plane of V, with 3 O at 1.21 Å beneath it as cut"}, "method": {"name": "r²SCAN+U (U = 1 eV on V) on a slab, with HSE06 for the band edges that are marked so", "program": "dft"}, "notes": ["The cut leaves half of one plane on each side, and a face that ends in a whole plane can have very different values.", "The cut breaks 30.6 V–O (2.12 to 2.16 Å) bonds per nm², for the two new faces together.", "With a U, the d or f electrons at a face may have several states, and no other was sought.", "The slab is bare and stoichiometric. A learned potential (PET-OMat) chose its cut and starting positions, from which r²SCAN+U relaxed it, with its middle held.", "The remaining notes are on the crystal's structure and ground state.", "In our tests on oxides, the gap in r²SCAN with a U missed measured ones by 0.5 eV on average, and was about as often too wide as too narrow.", "r²SCAN+U can choose the wrong magnetic order, or give one to a crystal that really has none."], "caution": "Some of these results are doubtful; see the notes after them.", "values": {"surface_energy_J_per_m2": null, "ionisation_energy_eV": null, "electron_affinity_eV": null}, "structure": {"origin_choice": 2, "cell": {"a": 8.24}, "sites": [["V", "16c", 0, 0, 0], ["Si", "8b", 0.375, 0.375, 0.375], ["O", "32e", 0.2596, 0.2596, 0.2596]], "relaxed_in": "r²SCAN+U (U = 1 eV on V)", "starting_structure": "a calculated one from the Materials Project", "slab": {"atoms": 140, "thickness_A": 23.8, "surface_cell": {"a": 5.82, "b": 10.1, "gamma": 90.0}}}, "ground_state": {"method": "r²SCAN+U", "program": "dft", "energy_above_hull_meV_per_atom": 0, "magnetic_order": "antiferromagnetic"}, "notes_on_the_results": {"notes": ["The slab, or the cell that it's set against, may not have kept the crystal's state of spins and orbitals, since the slab has under a quarter of that cell's gap. So its figures are unreliable, and none is given as a value.", "The remaining notes are on the crystal's structure and ground state.", "The crystal's relaxation began in space group Imma with 14 atoms in the primitive cell, and ended within 0.03 Å of the higher symmetry of space group Fd-3m.", "In its magnetic order, a distortion shifts atoms by up to 0.04 Å, which is averaged out in the structure that is given."], "on_the_method": {"known_error": "None applies, since it gives no value."}}, "run_times": {"this_property": ["The learned potential PET-OMat, first guess at the structure, which DFT may not use (28 atoms): 10 s on 4 vCPUs (AMD EPYC).", "The learned potential PET-OMat, screening and relaxations of candidate slabs, 4 runs: from 3.4 min (at most 96 atoms, 1 face) to 8.8 min (at most 200 atoms, 4 faces) on 16 vCPUs (AMD EPYC), summing to 23 min.", "r²SCAN+U single point, 22 runs (spin-polarised): from 12 s (28 atoms, 5×5×5 k-mesh) to 25 min (84 atoms, 100 k-points, cell with vacuum) on 16 vCPUs, summing to 85 min.", "r²SCAN+U single point (28 atoms, 48 k-points, spin-polarised): 39 s on 4 vCPUs (Intel Xeon).", "r²SCAN+U relaxation in a fixed cell, 8 runs (spin-polarised, cell with vacuum): from 44 s (56 atoms, 6 k-points, 7 steps) to 9.3 min (140 atoms, 12 k-points, 4 steps) on 16 vCPUs, summing to 31 min.", "r²SCAN+U single point with band energies, 4 runs (spin-polarised, cell with vacuum): from 5.8 min (84 atoms, 20 k-points, bands at 29 k-points) to 14 min (140 atoms, 15 k-points, bands at 22 k-points) on 16 vCPUs (Intel Xeon), summing to 38 min.", "r²SCAN+U single point with band energies (28 atoms, 24 k-points, bands at 1 k-point, spin-polarised): 22 s on 4 vCPUs (Intel Xeon).", "HSE06 single point with band energies (28 atoms, 24 k-points, bands at 1 k-point, spin-polarised): 40 s on 16 vCPUs (Intel Xeon).", "HSE06 single point, 4 runs (spin-polarised, cell with vacuum): from 3.0 min (56 atoms, 9 k-points) to 12 min (84 atoms, 6 k-points) on 16 vCPUs, summing to 25 min.", "Together these used 54 vCPU-hours.", "These runs were for 4 cuts of its faces together."]}}